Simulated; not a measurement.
{"formula": "TmAu2", "space_group": "I4/mmm", "property": "relaxed structure and ground state", "method": {"name": "vdW-DF2", "program": "VASP 6.6.1", "in_general": "The crystal is relaxed with density functional theory in VASP, a plane-wave PAW code, using vdW-DF2, a nonlocal van der Waals functional, with spin. DFT starts from a learned potential's guess (PET-MAD or PET-OMat) where that lies near the starting structure, and from the starting structure too where the guess goes far. A few collinear magnetic orders are tried wherever a moment survives, and the relaxation keeps the starting symmetry unless such an order lowers it. All this is at 0 K, for perfectly ordered crystals, without zero-point energy, spin–orbit coupling or a Hubbard U. VASP gives the energies, forces and stresses, and our own optimiser moves the atoms and the cell, with the stress corrected for the finite cutoff.", "caveats": ["Holding 4f in the core can leave false steps in formation energy against La and Lu, which keep it in the valence. We haven't measured them in vdW-DF2. A frozen 4f shell overstates the lanthanides' contraction. In our r²SCAN tests against measured cells, insulators' volumes were typically 2% too large with Pr or Nd and 1 to 2% too small with Dy to Tm, against 0.5% too large with Y, La or Lu.", "Our PAW files hold the 4f electrons of Tm in the core, as those of a trivalent ion, so its 4f moments and levels are left out unless a method treats that shell by name."]}, "notes": ["Tm is calculated as trivalent, with its 4f electrons held in the core, so their moment and levels are left out.", "Holding 4f in the core can leave false steps in formation energy against La and Lu, which keep it in the valence. We haven't measured them in vdW-DF2. A frozen 4f shell overstates the lanthanides' contraction. In our r²SCAN tests against measured cells, insulators' volumes were typically 2% too large with Pr or Nd and 1 to 2% too small with Dy to Tm, against 0.5% too large with Y, La or Lu."], "values": {"volume_Å3_per_atom": 22.73, "density_g_per_cm3": 13.71, "formation_energy_eV_per_atom": -0.946, "band_gap_eV": 0.0, "magnetic_order_without_4f_moments": "none"}, "structure": {"cell": {"a": 3.839, "c": 9.252}, "sites": [["Tm", "2a", 0, 0, 0], ["Au", "4e", 0, 0, 0.3384]], "relaxed_in": "vdW-DF2", "starting_structure": "a measured one from the Crystallography Open Database", "before_relaxation": {"space_group": "I4/mmm", "cell": {"a": 3.644, "c": 8.896}, "sites": [["Tm", "2a", 0, 0, 0], ["Au", "4e", 0, 0, 0.333]]}}, "measured": ["Measured at an unlisted temperature: a = 3.644 Å and c = 8.896 Å (Atoji, The Journal of Chemical Physics, 1970; COD 1510472). The relaxed volume is 15.4% larger. In the measured cell, the relaxed fractional coordinates put every atom within 0.05 Å of its measured place."], "notes_on_the_results": {"notes": ["Relaxed TmAu₂: space group I4/mmm, 3 atoms in the primitive cell, 22.73 Å³ per atom, 13.71 g/cm³", "Neighbours: Tm has 10 Au (8 at 3.10 and 2 at 3.13 Å). Au has 5 Au (1 at 2.99 and 4 at 3.17 Å) and 5 Tm (4 at 3.10 and 1 at 3.13 Å). The shortest Tm–Tm distance is 3.84 Å.", "Formation energy: −0.946 eV per atom, from hcp Tm (space group P6_3/mmc) and fcc Au (space group Fm-3m).", "Magnetism: no moments. No lower state came from starting with parallel spins. Tm's 4f moment is left out, since its 4f electrons are held in the core.", "Band gap (vdW-DF2): none, so it is a metal. The density of states at the Fermi level, averaged over about 0.1 eV, is 0.40 per eV per atom."]}, "run_times": {"this_calculation": ["VASP, vdW-DF2 single point, 3 runs (3 atoms, light settings): from 25 s (400 k-points) to 51 s (75 k-points, spin-polarised) on 16 vCPUs, summing to 2.0 min.", "The learned potential PET-OMat, finite-difference Hessian to precondition DFT's relaxation, 2 runs (3 atoms): 8 s each on 4 vCPUs (AMD EPYC).", "VASP, vdW-DF2 relaxation, 2 runs (3 atoms, 4 steps): 2.0 min (288 k-points) and 3.0 min (1,600 k-points) on 16 vCPUs.", "VASP, vdW-DF2 single point with band energies (3 atoms, 600 k-points, bands at 153 k-points): 57 s on 16 vCPUs (AMD EPYC).", "Together these used 2.2 vCPU-hours."]}}